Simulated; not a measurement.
{"formula": "ZrRuSn", "space_group": "P4/nmm", "property": "plasma frequency and Fermi velocity", "method": {"name": "r²SCAN", "program": "The DFT code and BoltzTraP2 26.3.1", "known_error": "In our tests on 28 metals, its plasma frequencies missed the measured ones by 13% in the median and were mostly too high, most of all in the magnets Fe and FeSn, at 1.7 and 2.6 times the measured."}, "notes": ["BoltzTraP2 interpolated the bands from 396 irreducible k-points. The sums over the Fermi surface are at 300 K, without spin–orbit coupling. The plasma frequency is Drude's, unscreened. All electrons are taken to have one mean free path λ, which isn't calculated. Correlations that make electrons heavier are left out."], "values": {"plasma_frequency_eV": 3.0, "rms_fermi_velocity_1e5_m_per_s": 5.07, "resistivity_times_mean_free_path_1e-16_ohm_m2": 29.5, "lowest_plasma_frequency_eV": 2.9, "highest_plasma_frequency_eV": 3.04, "resistivity_times_mean_free_path_along_best_axis_1e-16_ohm_m2": 28.5, "resistivity_times_mean_free_path_along_worst_axis_1e-16_ohm_m2": 31.8}, "structure": {"origin_choice": 2, "cell": {"a": 4.32, "c": 6.564}, "sites": [["Zr", "2c", 0.25, 0.25, 0.2667], ["Ru", "2a", 0.75, 0.25, 0], ["Sn", "2c", 0.25, 0.25, 0.7399]], "relaxed_in": "r²SCAN", "starting_structure": "a calculated one from the Alexandria database"}, "ground_state": {"method": "r²SCAN", "program": "dft", "energy_above_hull_meV_per_atom": 80, "magnetic_order": "none"}, "notes_on_the_results": {"notes": ["The plasma frequency is 3.04 eV in the ab plane and 2.90 along c, with a root mean square of 3.00. On their own k-mesh, these sums have 0.27 states per eV and atom at the Fermi level.", "The resistivity times λ is 28.5 × 10⁻¹⁶ Ω m² in the ab plane and 31.8 along c, with a harmonic mean of 29.5."]}, "run_times": {"this_property": ["r²SCAN single point with band energies, 2 runs (6 atoms, 384 k-points): 12 s (bands at 72 k-points) and 23 s (bands at 165 k-points) on 4 vCPUs (Intel Xeon).", "r²SCAN single point with band energies, 3 runs (6 atoms, 384 k-points): from 8 s (bands at 396 k-points) to 16 s (bands at 320 k-points) on 16 vCPUs (Intel Xeon), summing to 39 s.", "BoltzTraP2, band interpolation and Boltzmann transport, 3 runs (6 atoms): from 4 s (5 bands, 72 irreducible k-points) to 6 s (4 bands, 165 irreducible k-points) on 4 vCPUs (AMD EPYC), summing to 14 s.", "Together these used 14 vCPU-minutes."]}}